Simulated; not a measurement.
{"formula": "Na3RuO4", "space_group": "C2/m", "property": "lattice thermal conductivity", "of": {"temperature_K": 300}, "method": {"name": "the phonons' Boltzmann equation with three-phonon, four-phonon and isotope scattering but none by spins, and wave-like tunnelling between branches, on forces from r²SCAN", "program": "The DFT code, phono3py 4.13 and FourPhonon 1.3, with our own scripts for the force constants", "known_error": "In our test of r²SCAN near 300 K on 44 crystals that are bonded in three dimensions, it lay typically 13% above single crystals' measured values and 50% above polycrystals', and one in ten was off by a factor of 2. None of those was a metal or a magnet, or held hydrogen."}, "notes": ["The crystal is taken as perfectly ordered, and any mixing of its elements on one kind of site, as in a solid solution, would usually lower the conductivity, and greatly if their masses differ widely.", "The conductivity is a mean over directions, for the perfect lattice as it is at 0 K, whether or not that survives to this temperature.", "The force constants were fitted to the forces in 36 randomly displaced supercells, with Born charges found by perturbation theory with PBEsol+U, on the crystal as relaxed in that, with a U of 3.5 eV on Ru.", "The forces are those of the antiferromagnetic state that was calculated, at 0 K. Heat that the spins carry is left out, and so is their scattering of phonons. That scattering would lower the lattice's part, above all where the spins are disordered. In our test at 300 K, MnF₂, MnO and MnTe, and NiO and Fe₂O₃ with a U, came out at 0.7 to 1.4 times their measured conductivities, but Cr₂O₃ at 3.4 times.", "The strongest bonds set the cubic forces' share, which says little of a loosely held atom.", "The carriers' medians are weighted by the heat that each mode carries, and that of the free path needn't be the product of the other two. These medians follow whichever modes still carry the heat, so more scattering can raise them.", "Branches are counted from the lowest at each wavevector.", "The phonons' mesh has 210 wavevectors, and a listed mode's share of the heat is that of all its equivalent wavevectors together. The modes nearest Γ also stand for the longer waves that the mesh misses, so their shares, and those of the lowest frequencies, depend on the mesh. The four-phonon rates are sampled at random, so the lifetime and share of a mode that is scattered mostly that way can be far off.", "Tunnelling between branches is in the conductivity, and is left out of the shares of the heat and of the medians.", "An element's sites are numbered in the order in which the structure lists them.", "The heat capacity and the diffusivity too are the vibrations' alone.", "Wavevectors q are in the reciprocal axes of the conventional cell. After ≡ comes the shortest equivalent one.", "The remaining notes are on the crystal's structure and ground state.", "r²SCAN can choose the wrong magnetic order, or give one to a crystal that really has none."], "caution": "The crystal's structure or ground state is in some doubt; see the notes after the results.", "structure": {"cell": {"a": 10.983, "b": 12.753, "c": 5.664, "beta": 109.78}, "sites": [["Na", "2a", 0, 0, 0], ["Na", "2b", 0, 0.5, 0], ["Na", "4f", 0.25, 0.25, 0.5], ["Na", "4g", 0, 0.242, 0], ["Na", "4h", 0, 0.1242, 0.5], ["Na", "8j", 0.2454, 0.3748, 0.0179], ["Ru", "4h", 0, 0.3724, 0.5], ["Ru", "4i", 0.245, 0, 0.4754], ["O", "4i", 0.155, 0, 0.7027], ["O", "4i", 0.3876, 0, 0.2995], ["O", "8j", 0.1021, 0.2728, 0.7234], ["O", "8j", 0.1216, 0.3887, 0.3117], ["O", "8j", 0.1456, 0.1075, 0.2689]], "relaxed_in": "r²SCAN", "starting_structure": "a calculated one from the Materials Project"}, "values": {"conductivity_W_per_m_K": 2.2, "conductivity_by_axis_W_per_m_K": {"a": 2.3, "b": 1.9, "c": 2.4}, "principal_conductivities_W_per_m_K": [1.9, 2.2, 2.4], "isotopically_pure_conductivity_W_per_m_K": 2.2, "conductivity_in_100_nm_grains_W_per_m_K": 1.8, "conductivity_by_axis_within_one_100_nm_grain_W_per_m_K": {"a": 1.9, "b": 1.5, "c": 1.9}, "frequency_below_which_heat_is_carried_in_100_nm_grains_cm-1": {"50%": 71, "90%": 250}, "percent_of_heat_by_the_lowest_three_branches_in_100_nm_grains": 52, "lattice_thermal_diffusivity_mm2_per_s": 0.75, "isochoric_heat_capacity_MJ_per_m3_K": 2.85, "heat_carriers": {"median_free_path_nm": 17, "median_speed_km_per_s": 3.2, "median_lifetime_ps": 5.4, "percent_of_heat_capacity_that_carries_half_the_heat": 0.44}, "frequency_below_which_heat_is_carried_cm-1": {"50%": 63, "90%": 224}, "percent_of_heat_by_frequency_cm-1": {"0 to 50": 29, "50 to 100": 43, "100 to 150": 9, "150 to 200": 6, "200 to 250": 5, "250 to 300": 2, "300 to 350": 1, "over 350": 5}, "percent_of_heat_by_branch": {"1": 8, "2": 31, "3": 19, "4": 15, "5": 4, "6": 1, "7 to 96": 22}, "modes_that_carry_the_most_heat": [{"branch": 4, "at": "q = (0, 1/3, 0)", "equivalent_wavevectors": 2, "frequency_cm-1": 51, "speed_km_per_s": 5.5, "lifetime_ps": 12, "percent_of_heat": 5.1}, {"branch": 1, "at": "q = (1/5, 0, −1/7)", "equivalent_wavevectors": 2, "frequency_cm-1": 32, "speed_km_per_s": 3.5, "lifetime_ps": 34, "percent_of_heat": 4.9}, {"branch": 3, "at": "q = (0, 0, 1/7)", "equivalent_wavevectors": 2, "frequency_cm-1": 52, "speed_km_per_s": 5.5, "lifetime_ps": 13, "percent_of_heat": 4.5}, {"branch": 2, "at": "q = (0, 1/3, 1/7)", "equivalent_wavevectors": 4, "frequency_cm-1": 45, "speed_km_per_s": 3.5, "lifetime_ps": 17, "percent_of_heat": 4.3}, {"branch": 4, "at": "q = (1/5, 1/3, 0)", "equivalent_wavevectors": 4, "frequency_cm-1": 63, "speed_km_per_s": 5.3, "lifetime_ps": 5.5, "percent_of_heat": 3.2}, {"branch": 2, "at": "q = (1/5, 1/3, 0)", "equivalent_wavevectors": 4, "frequency_cm-1": 38, "speed_km_per_s": 3.4, "lifetime_ps": 13, "percent_of_heat": 3.2}, {"branch": 2, "at": "q = (2/5, 0, −1/7)", "equivalent_wavevectors": 2, "frequency_cm-1": 47, "speed_km_per_s": 3.5, "lifetime_ps": 23, "percent_of_heat": 2.5}, {"branch": 3, "at": "q = (1/5, 1/3, 1/7)", "equivalent_wavevectors": 4, "frequency_cm-1": 56, "speed_km_per_s": 3.4, "lifetime_ps": 11, "percent_of_heat": 2.2}], "heat_capacity_weighted_anharmonic_linewidth_percent_of_frequency": 3.5, "that_linewidth_without_four_phonon_scattering_percent": 2.1, "cubic_forces_at_classical_thermal_displacements_percent_of_harmonic": 18, "four_phonon_percent_of_heat_carrying_phonons_scattering": 16, "tunnelling_percent_of_conductivity": 23}, "ground_state": {"method": "r²SCAN", "program": "dft", "energy_above_hull_meV_per_atom": 0, "magnetic_order": "antiferromagnetic"}, "notes_on_the_results": {"notes": ["The direction of the lowest principal value lies along b.", "The conductivity would be 23% higher without four-phonon scattering, and unchanged in the relaxation-time approximation.", "Our own correction for the longest sound waves, which phono3py's mesh samples poorly, gives 13% of the conductivity.", "The grains' walls are taken to scatter every phonon. The conductivity in grains includes 0.49 W/(m K) of tunnelling, which was calculated again with the walls' scattering added to the modes' widths. The values by axis within one grain include tunnelling.", "Tunnelling isn't calculated again for the mean values without four-phonon scattering and with one isotope of each element, but is held at 0.49 W/(m K).", "By the fitted force constants, the lowest optical mode at Γ is 43 cm⁻¹, with 94% of its kinetic energy on Na (88% on Na1); and the lowest mode of the waves that double the cell, at the zone-boundary point q = (1, 0, 0) ≡ (0, 1, 0), is 34 cm⁻¹, with 96% of its kinetic energy on Na (84% on Na1). Under 40 cm⁻¹ the fit can be off by tens of cm⁻¹, and can hide a weak instability. A mode can be low because its atoms are heavy, so these shares needn't show which atom is held most loosely. But a separate calculation by frozen waves gave 45 cm⁻¹ for the lowest mode of the waves that double the cell. So at least one of the two calculations is off there, and the conductivity may be too.", "A separate calculation of its harmonic spectrum, by frozen waves, found no imaginary mode at its own wavevectors.", "The remaining notes are on the crystal's structure and ground state.", "Without a U, the gap in r²SCAN of a compound with moments on an open d shell can be several times too narrow.", "The ground state leaves out spin–orbit coupling, which is strong on Ru, and can change or remove the moments, and with them the order and any gap."]}, "run_times": {"this_property": ["Drawing of randomly displaced supercells: 9 s on 4 vCPUs (AMD EPYC).", "r²SCAN single point, 40 runs (spin-polarised): from 48 s (256 atoms, 2 k-points) to 7.0 min (320 atoms, 2×2×2 k-mesh) on 16 vCPUs (AMD EPYC), summing to 87 min.", "PBEsol+U single point, 2 runs (64 atoms, spin-polarised): 16 s (16 k-points) and 36 s (63 k-points) on 16 vCPUs (AMD EPYC).", "PBEsol+U relaxation (64 atoms, 16 k-points, spin-polarised, 6 steps): 27 s on 16 vCPUs (AMD EPYC).", "PBEsol+U single point with band energies, 3 runs (64 atoms, 63 k-points, spin-polarised): from 46 s (bands at 11 k-points) to 2.0 min (bands at 54 k-points) on 16 vCPUs (AMD EPYC), summing to 4.4 min.", "PBEsol+U DFPT permittivity and Born charges with their ground state (64 atoms, 32 k-points, further k-points of its own for the field's response, spin-polarised): 5.7 min on 16 vCPUs (AMD EPYC).", "phono3py and FourPhonon, phonon Boltzmann transport with three-phonon scattering and randomly sampled four-phonon processes, after a fit of force constants to given forces (32 atoms, 210 three-phonon q-points): 13 min on 16 vCPUs (AMD EPYC).", "Together these used 30 vCPU-hours."]}}